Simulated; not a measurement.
{"formula": "Ba2VO(PO4)2", "space_group": "C2/c", "property": "band gap", "method": {"name": "HSE06, without phonons or spin–orbit coupling", "program": "dft", "known_error": "In our tests on seven magnetic oxides of Ti or V, HSE06's gap was 0.9 to 2.2 eV wider than the measured one."}, "notes": ["The least direct gap is taken within one spin.", "Excitations within a partly filled d shell can absorb light far below this gap.", "Coordinates of k are in the reciprocal axes of the conventional cell.", "The remaining notes are on the crystal's structure and ground state.", "A measured crystal that otherwise matches it is reported with a distortion to a lower symmetry, which the calculated one lacks.", "r²SCAN+U can choose the wrong magnetic order, or give one to a crystal that really has none.", "A U can give moments to a compound with one d electron that really has none, as it does the metal SrVO₃, and VO₂, whose ions really pair."], "caution": "The crystal's structure or ground state is in some doubt; see the notes after the results.", "structure": {"cell": {"a": 17.633, "b": 5.483, "c": 9.453, "beta": 110.28}, "sites": [["Ba", "8f", 0.1628, 0.0183, 0.3271], ["V", "4e", 0, 0.5655, 0.25], ["P", "8f", 0.1306, 0.4687, 0.5743], ["O", "4e", 0, 0.8626, 0.25], ["O", "8f", 0.0557, 0.4008, 0.4351], ["O", "8f", 0.1037, 0.4867, 0.7149], ["O", "8f", 0.1693, 0.2901, 0.0581], ["O", "8f", 0.1909, 0.2571, 0.6016]], "relaxed_in": "r²SCAN+U (U = 1 eV on V)", "starting_structure": "a measured one from the Crystallography Open Database"}, "values": {"band_gap_eV": 3.96, "gap_type": "indirect, but nearly direct", "valence_top_at": "Γ", "conduction_bottom_at": "zone-boundary point k = (1, 0, 0)", "least_direct_gap_eV": 3.98, "least_direct_gap_at": "zone-boundary point k = (1, 0, 0)", "sizes_of_the_largest_moments_within_atomic_spheres_μB": {"V": 0.71}}, "ground_state": {"method": "r²SCAN+U", "program": "dft", "energy_above_hull_meV_per_atom": 0, "band_gap_eV": 2.3, "magnetic_order": "ferromagnetic", "kind_of_order_is_decided_in_this_method": false}, "notes_on_the_results": {"notes": ["Both edges belong to the majority spin.", "The remaining notes are on the crystal's structure and ground state.", "The crystal's relaxation began in space group C2 with 28 atoms in the primitive cell, and ended within 0.03 Å of the higher symmetry of space group C2/c.", "The magnetic order is undecided, since the lowest states are too close to rank with confidence."]}, "run_times": {"this_property": ["HSE06 single point with band energies (28 atoms, 16 k-points, bands at 1 k-point, spin-polarised): 53 s on 16 vCPUs (AMD EPYC)."]}}